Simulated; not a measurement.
{"formula": "Y3Pd3Ga2", "space_group": "Cmcm", "property": "electric field gradients and quadrupole couplings", "method": {"name": "r²SCAN", "program": "our DFT code", "known_error": "In our tests on 74 crystals, 83 quadrupole couplings of various elements lay typically 10% from the measured ones, and within 25% four times in five, though small ones can be far off."}, "notes": ["The gradients are for atoms at rest. Vzz is the tensor's principal value of largest size. A coupling is the size of eQVzz/h, for the isotope's tabulated quadrupole moment Q (Stone, IAEA, INDC(NDS)-0833, 2021). A site's number counts its element's sites in the structure's order."], "caution": "Some of these results are doubtful; see the notes after them.", "structure": {"cell": {"a": 4.374, "b": 10.459, "c": 14.379}, "sites": [["Y", "4c", 0, 0.1324, 0.25], ["Y", "8f", 0, 0.4183, 0.105], ["Pd", "4c", 0, 0.8458, 0.25], ["Pd", "8f", 0, 0.12, 0.0428], ["Ga", "8f", 0, 0.2866, 0.5984]], "relaxed_in": "r²SCAN", "starting_structure": "a calculated one from the Alexandria database"}, "values": {"sites": {"Y1": {"Vzz_1e21_V_per_m2": -6.11, "asymmetry": 0.23}, "Y2": {"Vzz_1e21_V_per_m2": -3.41, "asymmetry": 0.85}, "Pd1": {"Vzz_1e21_V_per_m2": -9.27, "asymmetry": 0.14, "isotope": "105Pd", "quadrupole_coupling_size_MHz": 148, "highest_NQR_line_MHz": 44.2}, "Pd2": {"Vzz_1e21_V_per_m2": 8.05, "asymmetry": 0.46, "isotope": "105Pd", "quadrupole_coupling_size_MHz": 128, "highest_NQR_line_MHz": 37.1}, "Ga": {"Vzz_1e21_V_per_m2": 5.84, "asymmetry": 0.05, "Vzz_axis": "towards a neighbouring Pd", "isotope": "69Ga", "quadrupole_coupling_size_MHz": 24.1, "highest_NQR_line_MHz": 12.1}}}, "ground_state": {"method": "r²SCAN", "program": "our DFT code", "energy_above_hull_meV_per_atom": 57, "magnetic_order": "none"}, "notes_on_the_results": {"notes": ["Among the atoms of Ga, Vzz lies along 2 different directions.", "By Löwdin's projections, Ga's p orbital along the axis of Vzz holds 0.78 electrons, and the two across it 0.88 each on average. These counts move charge from anions to cations, so they compare only between sites with like neighbours, and to about 0.03 electron. In our tests an imbalance of under 0.2 electron followed the gradient poorly.", "The gradient at Pd1 and Pd2 is what is left of large parts that cancel. In our repeats of gradients over 0.3 × 10²¹ V/m² that passed our other checks, our DFT code's and VASP's sizes differed by over a quarter at 3 of 36 sites of Pd and 12 of 55 of Pt.", "At Y1, Y2, Pd1 and Pd2, a coarser mesh of k-points may change the gradient by up to a quarter, or by 0.04 × 10²¹ V/m² where it is small.", "Where the asymmetry is near 1, Vzz's sign and axis say little."]}, "run_times": {"this_property": ["Our DFT code, r²SCAN single point with electric field gradients, 2 runs (16 atoms): 15 s (288 k-points) and 48 s (648 k-points) on 16 vCPUs (Intel Xeon).", "Our DFT code, r²SCAN single point (16 atoms, 288 k-points): 25 s on 16 vCPUs (Intel Xeon).", "Together these used 23 vCPU-minutes."]}}